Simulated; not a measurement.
{"formula": "RbRhS2", "space_group": "R-3m", "property": "relaxed structure and formation energy", "method": {"name": "r²SCAN", "program": "dft", "known_error": "On compounds other than oxides and halides in our tests, it missed measured formation enthalpies by 0.06 eV per atom and volumes by 1.6% on average. Its competing phases and elements may have used any of our builds. Put on one zero, their energies agreed within 0.13 meV per atom in nine of ten, but about one magnetic run in fifty ended in another state."}, "notes": ["A learned potential took the relaxation's first steps, and DFT finished it. No distortion of lower symmetry was looked for, except any that an order of spins or orbitals brings, so the crystal may be unstable against one.", "The hull is built from a list of measured and predicted phases of these elements, in the same method. Most of those were relaxed by a learned potential and then loosely by DFT, which in a few left the potential's cell as it was.", "In our tests the cohesive energies of 22 transition metals missed by 0.4 eV per atom on average, and a compound carries its elements' errors in proportion.", "The formation energy is relative to bcc Rb, fcc Rh and orthorhombic S₈.", "Our list of phases has no other structure of this formula, so none was compared.", "The gap in r²SCAN is typically 20 to 30% too narrow, by our tests."], "values": {"formation_energy_eV_per_atom": -0.904, "energy_above_hull_meV_per_atom": 0, "cohesive_energy_eV_per_atom": 3.93, "band_gap_eV": 1.28, "gap_is_direct": false, "least_direct_gap_eV": 1.49, "density_g_per_cm3": 4.97, "volume_Å3_per_atom": 21.08, "magnetic_order": "none", "dimensions_of_bonding": 3, "is_polar": false, "nearest_neighbours_Å": {"Rh–S": 2.42, "Rb–S": 3.22}, "neighbours": {"Rb": "6 S at 3.22 Å", "Rh": "6 S at 2.42 Å [RhS₆ octahedron, angles 80 to 100°]", "S": "3 Rh at 2.42 Å and 3 Rb at 3.22 Å"}, "shortest_distances_of_other_pairs_Å": {"Rb–Rb": 3.71, "Rh–Rh": 3.71}, "lowest_mixture_of_other_formulas": [{"formula": "Rb2Rh3S6", "space_group": "C2/m", "share_of_atoms": 0.688, "formation_energy_eV_per_atom": -0.816, "structure_is_from": "Alexandria"}, {"formula": "Rb2Rh3S4", "space_group": "Fmmm", "share_of_atoms": 0.188, "formation_energy_eV_per_atom": -0.835, "structure_is_from": "Alexandria"}, {"formula": "Rb2S", "space_group": "Fm-3m", "share_of_atoms": 0.125, "formation_energy_eV_per_atom": -1.212, "structure_is_from": "the Materials Project"}], "energy_above_that_mixture_meV_per_atom": -35}, "structure": {"cell": {"a": 3.706, "c": 21.262}, "sites": [["Rb", "3a", 0, 0, 0], ["Rh", "3b", 0, 0, 0.5], ["S", "6c", 0, 0, 0.22]], "relaxed_in": "r²SCAN", "before_relaxation": {"source": "a calculated one, made by putting other elements into a structure from the Materials Project or the Crystallography Open Database and relaxing it with the learned potential PET-OMat", "space_group": "R-3m", "cell": {"a": 3.748, "c": 21.082}, "sites": [["Rb", "3a", 0, 0, 0], ["Rh", "3b", 0, 0, 0.5], ["S", "6c", 0, 0, 0.2193]]}}, "notes_on_the_results": {"notes": ["Through its 6 S, Rh shares edges with 6 Rh. That count leaves out Rb.", "The relaxed crystal is itself among the listed phases, one from Alexandria.", "No moments survive from a start with parallel spins.", "The band gap is indirect, from a point near k = (0.14, 0.02, 1.33) to a point near k = (0.25, 0, 0.77). At their nearest, the two edges' k-points lie 0.26 Å⁻¹ apart. The least direct gap lies at a point near k = (0.23, 0, 0.83). Here k is in the reciprocal axes of the conventional cell."]}, "run_times": {"relaxation_and_ground_state": ["The learned potential PET-MAD, first guess at the structure, which DFT may not use (4 atoms): 16 s on 4 vCPUs (Intel Xeon).", "r²SCAN single point, 2 runs (4 atoms): 4 s (108 k-points, spin-polarised) and 5 s (500 k-points) on 4 vCPUs (AMD EPYC).", "r²SCAN relaxation (4 atoms, 108 k-points, 5 steps): 6 s on 4 vCPUs (AMD EPYC).", "r²SCAN single point with band energies, 3 runs (4 atoms, 108 k-points): from 3 s (bands at 36 k-points) to 4 s (bands at 96 k-points) on 4 vCPUs (AMD EPYC), summing to 10 s.", "Together these used 2.7 vCPU-minutes."]}}